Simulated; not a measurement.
{"formula": "Ac3As2Se", "space_group": "Immm", "property": "electric field gradients and quadrupole couplings", "method": {"name": "r²SCAN+rVV10", "program": "dft", "known_error": "In our tests on 74 crystals, 83 quadrupole couplings of various elements lay typically 10% from the measured ones, and within 25% four times in five, though small ones can be far off."}, "notes": ["The gradients are for atoms at rest. Vzz is the tensor's principal value of largest size. A coupling is the size of eQVzz/h, for the isotope's tabulated quadrupole moment Q (Stone, IAEA, INDC(NDS)-0833, 2021). A site's number counts its element's sites in the structure's order.", "We haven't compared a gradient at Ac1 and Ac2 with measurement, so the known error doesn't cover it.", "The values leave out spin–orbit coupling."], "caution": "Some of these results are doubtful; see the notes after them.", "values": {"sites": {"Ac1": {"Vzz_1e21_V_per_m2": 16.0, "asymmetry": 0.01}, "Ac2": {"Vzz_1e21_V_per_m2": -9.44, "asymmetry": 0.19}, "As": {"Vzz_1e21_V_per_m2": -0.71, "asymmetry": 0.94, "Vzz_axis": "along a", "isotope": "75As", "quadrupole_coupling_size_MHz": 5.33, "highest_NQR_line_MHz": 3.04}, "Se": {"Vzz_1e21_V_per_m2": 1.17, "asymmetry": 0.94}}}, "structure": {"cell": {"a": 4.509, "b": 6.365, "c": 13.529}, "sites": [["Ac", "2a", 0, 0, 0], ["Ac", "4i", 0, 0, 0.3284], ["As", "4j", 0.5, 0, 0.1654], ["Se", "2d", 0.5, 0, 0.5]], "relaxed_in": "r²SCAN+rVV10", "starting_structure": "a calculated one from the Alexandria database"}, "ground_state": {"method": "r²SCAN+rVV10", "program": "dft", "energy_above_hull_meV_per_atom": 0, "magnetic_order": "none"}, "notes_on_the_results": {"notes": ["At As, a coarser mesh of k-points changes the gradient by 12%.", "By Löwdin's projections, As's p orbital along the axis of Vzz holds 1.28 electrons, and the two across it 1.28 each on average. These counts move charge from anions to cations, so they compare only between sites with like neighbours, and to about 0.03 electron. In our tests an imbalance of under 0.2 electron followed the gradient poorly.", "At Ac1, Ac2 and Se, a coarser mesh of k-points may change the gradient by up to a quarter, or by 0.04 × 10²¹ V/m² where it is small.", "Where the asymmetry is near 1, Vzz's sign and axis say little."]}, "run_times": {"this_property": ["r²SCAN+rVV10 single point with electric field gradients, 2 runs (6 atoms): 18 s (960 k-points) and 42 s (1,944 k-points) on 16 vCPUs (Intel Xeon).", "r²SCAN+rVV10 single point (6 atoms, 480 k-points): 56 s on 4 vCPUs (Intel Xeon).", "Together these used 20 vCPU-minutes."]}}